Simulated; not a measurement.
{"material": "amorphous Be₀.₈Al₀.₂O₁.₁ on Si", "family": "amorphous insulators on silicon, germanium and other cubic channels", "design": {"channel": "Si", "host": "Be", "guest": "Al", "share": 0.2, "nitrogen": 0}, "what": "one periodic stack of amorphous Be₀.₈Al₀.₂O₁.₁ and Si(001), with two interfaces", "formula": "Al16Be64O104Si88", "method": "A stack is periodic, with two abrupt interfaces on Si(001), and has no native oxide, interlayer, hydrogen or fixed charge. The insulator has just enough extra anions to take the electrons of the faces' cut bonds. The insulator was melted and quenched between the faces by the learned potential PET-MAD, with every mass set to 25 u, under restraints that keep the channel whole, its back bonds free of anions, the anions apart and the film unpolarised. Then r²SCAN relaxed it for up to about eight steps at one k-point, with the channel's inner planes held, and lined up the two sides by the potentials at their atoms. The insulator's edges are medians over 6 cells of the glass alone, which PET-MAD quenched and r²SCAN relaxed. They are from PBE0 with 1/ε∞ of exact exchange, in one snapshot of PET-MAD's zero-point and 300 K vibrations. The channel's edges are HSE06's at r²SCAN's lattice, with the valence edge raised as spin–orbit coupling raises r²SCAN's. The code is our DFT code, but for the channel's lattice and spin–orbit shift and the glass's ε∞, which are VASP's.", "check_against_measurements": {"summary": "This method failed its check, against internal photoemission from one group on 12 channels and photoemission from seven groups on silicon. Between channels, a change in the insulator's conduction edge over the channel's valence edge was 0.68 eV off (root mean square), where 0.5 was allowed and predicting no change gives 0.70. A change of insulator was 0.69 eV off for electrons, against 0.64, and 0.87 for holes, against 0.92. Without silica, both were about twice as far off as predicting no change. Against internal photoemission, the conduction edges of insulators other than silica lay 0.5 eV too low on silicon, on average, and 0.5 eV too high on germanium. Barriers for holes were 0.7 eV too high on average, and Al₂O₃'s and HfO₂'s on silicon 0.9 to 2.3 eV too high. Nine of the alloy channels weren't compared, SiGe among them. The channel's gap, which the barrier for electrons subtracts, is unchecked, as are the density, the permittivity and the bonds.", "properties": {}}, "caveats": ["The potential feels no long-range field, and it sets where the ions near the interface end up, and so the interface's dipole. Melting eight pairs again in r²SCAN moved their mean barriers by up to 0.7 eV, and the standard errors leave that out.", "A stack has a gap if r²SCAN gives it over 0.3 eV at its one k-point. The others are averaged in, and the mean is unsound if they are the majority.", "By our own rule, a cell is partly crystallised if its cations' strongest Bragg peak is over half a perfect crystal's. Glassy ones have 0.15 to 0.4 of it, and some lie between.", "The hybrid's gaps of these glasses can miss those of real films by about 2 eV either way. Silica's is 9.9 eV against a measured 8.9 (Afanas'ev and Stesmans, 2000)."], "this_stack": {"electron_barrier_ev": 2.207, "hole_barrier_ev": 4.676, "r2scan_gap_at_one_k_point_ev": 1.234}, "mean_of_all_stacks": {"electron_barrier_ev": 2.09, "hole_barrier_ev": 4.794, "percent_with_a_gap": 80.0}, "partly_crystallised": false, "strongest_bragg_peak_of_the_cations": 0.192, "mean_atom_of_the_channel_faces": {"bonds_to_insulator_anions": 2.0, "bonds_to_insulator_cations": 0.0, "bonds_along_the_face": 0.0, "share_with_under_four_bonds": 0.0}, "largest_force_left_ev_angstrom": 0.435, "quench_ps": 14.7, "structure_from_learned_potential": {"lattice_angstrom": [[10.88, 0.0, 0.0], [0.0, 10.88, 0.0], [0.0, 0.0, 31.235]], "sites_fractional": [["Si", 0.0272, 0.0317, 0.4408], ["Si", 0.232, 0.2394, 0.431], ["Si", 0.0242, 0.5205, 0.4323], ["Si", 0.2247, 0.7343, 0.4341], ["Si", 0.5292, 0.0128, 0.4413], ["Si", 0.737, 0.2238, 0.4423], ["Si", 0.5167, 0.525, 0.4338], ["Si", 0.733, 0.7225, 0.4404], ["Si", 0.1265, 0.3789, 0.3877], ["Si", 0.3836, 0.1214, 0.3959], ["Si", 0.1186, 0.8801, 0.3939], ["Si", 0.3745, 0.6319, 0.3908], ["Si", 0.6295, 0.3714, 0.397], ["Si", 0.8779, 0.1258, 0.3953], ["Si", 0.6312, 0.8725, 0.3954], ["Si", 0.8727, 0.6239, 0.3928], ["Si", 0.9968, 0.25, 0.3484], ["Si", 0.2524, 0.0, 0.3505], ["Si", 0.9959, 0.7534, 0.3493], ["Si", 0.2554, 0.5023, 0.3469], ["Si", 0.5011, 0.2514, 0.3507], ["Si", 0.7541, 0.9989, 0.3504], ["Si", 0.5035, 0.7555, 0.3489], ["Si", 0.7497, 0.4966, 0.3499], ["Si", 0.125, 0.125, 0.3048], ["Si", 0.375, 0.375, 0.3048], ["Si", 0.125, 0.625, 0.3048], ["Si", 0.375, 0.875, 0.3048], ["Si", 0.625, 0.125, 0.3048], ["Si", 0.875, 0.375, 0.3048], ["Si", 0.625, 0.625, 0.3048], ["Si", 0.875, 0.875, 0.3048], ["Si", 0.0, 0.0, 0.2612], ["Si", 0.25, 0.25, 0.2612], ["Si", 0.0, 0.5, 0.2612], ["Si", 0.25, 0.75, 0.2612], ["Si", 0.5, 0.0, 0.2612], ["Si", 0.75, 0.25, 0.2612], ["Si", 0.5, 0.5, 0.2612], ["Si", 0.75, 0.75, 0.2612], ["Si", 0.125, 0.375, 0.2177], ["Si", 0.375, 0.125, 0.2177], ["Si", 0.125, 0.875, 0.2177], ["Si", 0.375, 0.625, 0.2177], ["Si", 0.625, 0.375, 0.2177], ["Si", 0.875, 0.125, 0.2177], ["Si", 0.625, 0.875, 0.2177], ["Si", 0.875, 0.625, 0.2177], ["Si", 0.0, 0.25, 0.1742], ["Si", 0.25, 0.0, 0.1742], ["Si", 0.0, 0.75, 0.1742], ["Si", 0.25, 0.5, 0.1742], ["Si", 0.5, 0.25, 0.1742], ["Si", 0.75, 0.0, 0.1742], ["Si", 0.5, 0.75, 0.1742], ["Si", 0.75, 0.5, 0.1742], ["Si", 0.125, 0.125, 0.1306], ["Si", 0.375, 0.375, 0.1306], ["Si", 0.125, 0.625, 0.1306], ["Si", 0.375, 0.875, 0.1306], ["Si", 0.625, 0.125, 0.1306], ["Si", 0.875, 0.375, 0.1306], ["Si", 0.625, 0.625, 0.1306], ["Si", 0.875, 0.875, 0.1306], ["Si", 0.0051, 0.9944, 0.0885], ["Si", 0.2504, 0.2539, 0.0878], ["Si", 0.0035, 0.4991, 0.0845], ["Si", 0.2506, 0.7484, 0.0857], ["Si", 0.5003, 0.0009, 0.0864], ["Si", 0.7521, 0.2485, 0.0876], ["Si", 0.5005, 0.4988, 0.0892], ["Si", 0.7537, 0.7475, 0.0863], ["Si", 0.1392, 0.3809, 0.0408], ["Si", 0.3739, 0.1301, 0.0447], ["Si", 0.1228, 0.87, 0.0417], ["Si", 0.3833, 0.6238, 0.0447], ["Si", 0.6222, 0.3727, 0.0464], ["Si", 0.8906, 0.1301, 0.0475], ["Si", 0.6308, 0.8794, 0.0436], ["Si", 0.8751, 0.6192, 0.04], ["Si", 0.0381, 0.2266, 0.0022], ["Si", 0.2365, 0.0159, 0.0032], ["Si", 0.9696, 0.7732, 0.9969], ["Si", 0.2832, 0.4923, 0.9959], ["Si", 0.4777, 0.2767, 0.0018], ["Si", 0.7789, 0.9957, 0.0057], ["Si", 0.5359, 0.7214, 0.004], ["Si", 0.7273, 0.5028, 0.0005], ["O", 0.0974, 0.8572, 0.7615], ["O", 0.4689, 0.9484, 0.7914], ["Be", 0.6878, 0.7891, 0.7756], ["O", 0.3141, 0.9504, 0.9664], ["Al", 0.3479, 0.8628, 0.8642], ["O", 0.735, 0.4973, 0.8551], ["Be", 0.417, 0.9755, 0.6219], ["O", 0.5483, 0.3662, 0.8848], ["Al", 0.0074, 0.2106, 0.6636], ["Be", 0.9718, 0.4807, 0.7817], ["Be", 0.6061, 0.6056, 0.6798], ["O", 0.9595, 0.8467, 0.8201], ["Al", 0.8723, 0.3535, 0.9279], ["O", 0.5728, 0.7038, 0.8013], ["Be", 0.9323, 0.7145, 0.834], ["O", 0.374, 0.0185, 0.8761], ["O", 0.6179, 0.6228, 0.4591], ["O", 0.5418, 0.3431, 0.7118], ["Be", 0.3085, 0.3599, 0.5854], ["O", 0.8285, 0.4572, 0.5412], ["Be", 0.1686, 0.5511, 0.5682], ["Be", 0.4413, 0.9142, 0.9535], ["O", 0.2525, 0.2429, 0.564], ["Be", 0.1557, 0.8445, 0.6585], ["O", 0.4471, 0.3814, 0.5852], ["Be", 0.9454, 0.9909, 0.8491], ["O", 0.2664, 0.3178, 0.4759], ["Be", 0.3196, 0.1434, 0.8695], ["O", 0.1618, 0.1957, 0.6841], ["Al", 0.6005, 0.885, 0.5898], ["Be", 0.2815, 0.6915, 0.6154], ["O", 0.4068, 0.6207, 0.6061], ["O", 0.4629, 0.1786, 0.7667], ["O", 0.2514, 0.8566, 0.8196], ["Be", 0.1495, 0.1128, 0.8065], ["Be", 0.5799, 0.3622, 0.6644], ["O", 0.7554, 0.4214, 0.9589], ["O", 0.1337, 0.138, 0.4495], ["O", 0.0363, 0.8404, 0.6325], ["Be", 0.7562, 0.1504, 0.862], ["Be", 0.9833, 0.2116, 0.5722], ["O", 0.1336, 0.1169, 0.9869], ["O", 0.9345, 0.4873, 0.9048], ["Be", 0.4604, 0.7006, 0.9158], ["Be", 0.5204, 0.014, 0.8849], ["Be", 0.2141, 0.4745, 0.6569], ["Be", 0.6916, 0.6598, 0.5668], ["O", 0.7625, 0.2548, 0.7253], ["O", 0.9693, 0.45, 0.4718], ["Be", 0.91, 0.3739, 0.507], ["O", 0.4114, 0.5093, 0.7684], ["O", 0.856, 0.1248, 0.5573], ["Al", 0.0353, 0.7438, 0.5868], ["O", 0.9972, 0.2969, 0.6161], ["O", 0.1935, 0.6986, 0.5777], ["Be", 0.3261, 0.1822, 0.7773], ["Be", 0.4078, 0.8237, 0.4936], ["O", 0.3369, 0.4732, 0.6798], ["Be", 0.0572, 0.4341, 0.6202], ["Al", 0.6122, 0.2439, 0.753], ["Be", 0.1289, 0.5738, 0.8403], ["Be", 0.262, 0.3216, 0.8548], ["Al", 0.3791, 0.7909, 0.6951], ["O", 0.8981, 0.8379, 0.6986], ["Be", 0.4567, 0.3026, 0.9161], ["O", 0.825, 0.2123, 0.8999], ["O", 0.5305, 0.2267, 0.955], ["Al", 0.7964, 0.0922, 0.7144], ["Be", 0.3199, 0.4468, 0.4932], ["O", 0.2928, 0.0589, 0.6222], ["O", 0.2825, 0.7997, 0.4747], ["O", 0.3343, 0.266, 0.8945], ["Be", 0.6222, 0.1212, 0.6384], ["Be", 0.9592, 0.9279, 0.6671], ["O", 0.9864, 0.7386, 0.946], ["Al", 0.3988, 0.3998, 0.7258], ["O", 0.8931, 0.4998, 0.7349], ["O", 0.1182, 0.6355, 0.8848], ["O", 0.8798, 0.7023, 0.88], ["O", 0.8693, 0.0035, 0.7552], ["Be", 0.5616, 0.7094, 0.8512], ["Be", 0.5264, 0.6001, 0.5093], ["Be", 0.7585, 0.7025, 0.6407], ["O", 0.6533, 0.8354, 0.7268], ["O", 0.6333, 0.3048, 0.8072], ["O", 0.9378, 0.8414, 0.5533], ["Be", 0.9092, 0.8188, 0.9089], ["Al", 0.9333, 0.854, 0.7579], ["O", 0.4491, 0.4948, 0.4814], ["O", 0.7034, 0.8965, 0.809], ["O", 0.4836, 0.7737, 0.9583], ["O", 0.0829, 0.0245, 0.8377], ["O", 0.567, 0.5005, 0.6464], ["O", 0.6625, 0.086, 0.762], ["O", 0.9791, 0.9959, 0.4875], ["O", 0.56, 0.0343, 0.6062], ["O", 0.1009, 0.4461, 0.7551], ["Be", 0.7782, 0.7712, 0.7129], ["Be", 0.7647, 0.0173, 0.7911], ["O", 0.604, 0.5485, 0.553], ["Be", 0.5655, 0.8799, 0.8169], ["Be", 0.229, 0.6464, 0.9139], ["Be", 0.5407, 0.5821, 0.7764], ["O", 0.2811, 0.3132, 0.7517], ["Be", 0.7834, 0.5891, 0.7386], ["O", 0.7479, 0.0751, 0.9613], ["Al", 0.6094, 0.9095, 0.6808], ["Be", 0.2137, 0.1192, 0.5853], ["O", 0.0166, 0.5673, 0.5841], ["O", 0.8691, 0.8848, 0.9899], ["O", 0.0564, 0.1969, 0.781], ["O", 0.88, 0.3519, 0.7924], ["Al", 0.1233, 0.2761, 0.7373], ["Be", 0.8655, 0.5513, 0.867], ["O", 0.4547, 0.7137, 0.5228], ["Be", 0.0171, 0.4643, 0.7104], ["O", 0.818, 0.723, 0.7613], ["O", 0.6549, 0.2925, 0.5519], ["Be", 0.2157, 0.7618, 0.7791], ["O", 0.7996, 0.2656, 0.4879], ["O", 0.4499, 0.9219, 0.6726], ["O", 0.6728, 0.8192, 0.6371], ["O", 0.6313, 0.1198, 0.455], ["O", 0.5415, 0.9933, 0.9338], ["Al", 0.9662, 0.0071, 0.5428], ["O", 0.1684, 0.9579, 0.6871], ["O", 0.2446, 0.5681, 0.9545], ["O", 0.6773, 0.055, 0.6774], ["O", 0.7415, 0.6423, 0.6873], ["Be", 0.9962, 0.6219, 0.9105], ["O", 0.98, 0.3094, 0.7082], ["O", 0.1305, 0.621, 0.4472], ["O", 0.2647, 0.1967, 0.8264], ["O", 0.8052, 0.7699, 0.4816], ["Be", 0.8645, 0.3471, 0.7361], ["Be", 0.5825, 0.2653, 0.8519], ["Be", 0.9285, 0.2113, 0.8016], ["Be", 0.8463, 0.0803, 0.9226], ["O", 0.21, 0.4397, 0.8373], ["O", 0.1954, 0.6341, 0.7973], ["O", 0.6881, 0.798, 0.553], ["O", 0.2588, 0.7471, 0.6591], ["Be", 0.8807, 0.5406, 0.5751], ["O", 0.0144, 0.2955, 0.5316], ["Al", 0.2459, 0.4853, 0.7843], ["Be", 0.5036, 0.5102, 0.5939], ["Be", 0.3338, 0.9311, 0.7818], ["O", 0.8463, 0.1068, 0.8265], ["O", 0.3307, 0.7373, 0.8988], ["Be", 0.1896, 0.9426, 0.7357], ["Be", 0.6936, 0.4269, 0.5457], ["O", 0.3099, 0.8256, 0.744], ["O", 0.2269, 0.473, 0.5294], ["O", 0.6112, 0.1279, 0.8672], ["O", 0.9643, 0.5729, 0.8217], ["Be", 0.8142, 0.8086, 0.5273], ["Be", 0.7635, 0.2114, 0.5344], ["Be", 0.6111, 0.4931, 0.8818], ["Be", 0.6105, 0.1076, 0.946], ["O", 0.5164, 0.8452, 0.863], ["Be", 0.5288, 0.058, 0.773], ["O", 0.6715, 0.5214, 0.7637], ["O", 0.924, 0.0734, 0.6725], ["Be", 0.2213, 0.075, 0.6654], ["Be", 0.1016, 0.8994, 0.8149], ["O", 0.2085, 0.4495, 0.6075], ["O", 0.4829, 0.9386, 0.4824], ["O", 0.4823, 0.6655, 0.6907], ["O", 0.547, 0.6188, 0.8883], ["Be", 0.4314, 0.5658, 0.6573], ["Al", 0.1677, 0.3174, 0.5233], ["Be", 0.5585, 0.2907, 0.5876], ["O", 0.4387, 0.8542, 0.59], ["O", 0.6313, 0.6146, 0.9881], ["Be", 0.4218, 0.7303, 0.5691], ["O", 0.9785, 0.2803, 0.9599], ["O", 0.7937, 0.6316, 0.5998], ["O", 0.8966, 0.9626, 0.8987], ["O", 0.6013, 0.2579, 0.6335], ["O", 0.2483, 0.0492, 0.7668], ["Al", 0.7354, 0.4275, 0.8051], ["O", 0.3851, 0.3838, 0.9814], ["O", 0.0789, 0.4902, 0.6674], ["O", 0.0782, 0.0837, 0.5741]]}, "structure_after_r2scan": {"lattice_angstrom": [[10.88, 0.0, 0.0], [0.0, 10.88, 0.0], [0.0, 0.0, 31.235]], "sites_fractional": [["Si", 0.0208, 0.0348, 0.4375], ["Si", 0.2288, 0.2394, 0.4291], ["Si", 0.0329, 0.5144, 0.4332], ["Si", 0.2192, 0.7392, 0.4327], ["Si", 0.5302, 0.0148, 0.4385], ["Si", 0.7313, 0.2279, 0.4392], ["Si", 0.5113, 0.5281, 0.4331], ["Si", 0.7273, 0.7236, 0.4386], ["Si", 0.1277, 0.3792, 0.3855], ["Si", 0.3813, 0.1216, 0.3955], ["Si", 0.113, 0.8816, 0.3923], ["Si", 0.3713, 0.6357, 0.3907], ["Si", 0.6232, 0.3743, 0.396], ["Si", 0.8738, 0.1302, 0.3934], ["Si", 0.6316, 0.8739, 0.3936], ["Si", 0.8718, 0.6176, 0.3957], ["Si", 0.9965, 0.2507, 0.3471], ["Si", 0.2509, 0.9995, 0.3499], ["Si", 0.9926, 0.7491, 0.3496], ["Si", 0.2564, 0.5042, 0.3461], ["Si", 0.4988, 0.2503, 0.3499], ["Si", 0.7539, 0.9999, 0.349], ["Si", 0.503, 0.7555, 0.3482], ["Si", 0.7496, 0.4964, 0.3498], ["Si", 0.125, 0.125, 0.3048], ["Si", 0.375, 0.375, 0.3048], ["Si", 0.125, 0.625, 0.3048], ["Si", 0.375, 0.875, 0.3048], ["Si", 0.625, 0.125, 0.3048], ["Si", 0.875, 0.375, 0.3048], ["Si", 0.625, 0.625, 0.3048], ["Si", 0.875, 0.875, 0.3048], ["Si", 0.0, 0.0, 0.2612], ["Si", 0.25, 0.25, 0.2612], ["Si", 0.0, 0.5, 0.2612], ["Si", 0.25, 0.75, 0.2612], ["Si", 0.5, 0.0, 0.2612], ["Si", 0.75, 0.25, 0.2612], ["Si", 0.5, 0.5, 0.2612], ["Si", 0.75, 0.75, 0.2612], ["Si", 0.125, 0.375, 0.2177], ["Si", 0.375, 0.125, 0.2177], ["Si", 0.125, 0.875, 0.2177], ["Si", 0.375, 0.625, 0.2177], ["Si", 0.625, 0.375, 0.2177], ["Si", 0.875, 0.125, 0.2177], ["Si", 0.625, 0.875, 0.2177], ["Si", 0.875, 0.625, 0.2177], ["Si", 0.0, 0.25, 0.1742], ["Si", 0.25, 0.0, 0.1742], ["Si", 0.0, 0.75, 0.1742], ["Si", 0.25, 0.5, 0.1742], ["Si", 0.5, 0.25, 0.1742], ["Si", 0.75, 0.0, 0.1742], ["Si", 0.5, 0.75, 0.1742], ["Si", 0.75, 0.5, 0.1742], ["Si", 0.125, 0.125, 0.1306], ["Si", 0.375, 0.375, 0.1306], ["Si", 0.125, 0.625, 0.1306], ["Si", 0.375, 0.875, 0.1306], ["Si", 0.625, 0.125, 0.1306], ["Si", 0.875, 0.375, 0.1306], ["Si", 0.625, 0.625, 0.1306], ["Si", 0.875, 0.875, 0.1306], ["Si", 0.0045, 0.9935, 0.0879], ["Si", 0.2483, 0.254, 0.0878], ["Si", 0.002, 0.4983, 0.0845], ["Si", 0.25, 0.7484, 0.0854], ["Si", 0.4996, 0.0003, 0.0865], ["Si", 0.7518, 0.248, 0.0873], ["Si", 0.4997, 0.4988, 0.0888], ["Si", 0.7525, 0.7469, 0.0859], ["Si", 0.1313, 0.3757, 0.04], ["Si", 0.3703, 0.1275, 0.0451], ["Si", 0.1199, 0.8664, 0.0404], ["Si", 0.3804, 0.6222, 0.0437], ["Si", 0.619, 0.3699, 0.0459], ["Si", 0.8874, 0.1274, 0.0465], ["Si", 0.6249, 0.8749, 0.0425], ["Si", 0.8716, 0.6159, 0.0394], ["Si", 0.0325, 0.2206, 0.9995], ["Si", 0.2339, 0.014, 0.003], ["Si", 0.965, 0.7679, 0.9956], ["Si", 0.2755, 0.4878, 0.9974], ["Si", 0.4706, 0.2751, 0.0021], ["Si", 0.7759, 0.9894, 0.0062], ["Si", 0.532, 0.7167, 0.0012], ["Si", 0.723, 0.4991, 0.9998], ["O", 0.0759, 0.8437, 0.7596], ["O", 0.4465, 0.9374, 0.7911], ["Be", 0.6614, 0.777, 0.7712], ["O", 0.3132, 0.9495, 0.9663], ["Al", 0.3271, 0.8524, 0.8637], ["O", 0.7084, 0.4865, 0.8534], ["Be", 0.3863, 0.9671, 0.6201], ["O", 0.5257, 0.3519, 0.8822], ["Al", 0.986, 0.1919, 0.664], ["Be", 0.9454, 0.4703, 0.7789], ["Be", 0.5871, 0.5889, 0.6788], ["O", 0.9328, 0.8336, 0.8168], ["Al", 0.8597, 0.3411, 0.926], ["O", 0.5489, 0.6859, 0.796], ["Be", 0.9014, 0.7014, 0.8307], ["O", 0.3583, 0.0081, 0.8745], ["O", 0.6107, 0.6281, 0.4565], ["O", 0.5137, 0.3137, 0.7075], ["Be", 0.2851, 0.3668, 0.5756], ["O", 0.8148, 0.4737, 0.5333], ["Be", 0.1549, 0.5557, 0.5655], ["Be", 0.4375, 0.9094, 0.9519], ["O", 0.225, 0.2463, 0.5576], ["Be", 0.1404, 0.8336, 0.6574], ["O", 0.4279, 0.3773, 0.5796], ["Be", 0.9204, 0.9769, 0.8467], ["O", 0.2568, 0.3219, 0.4734], ["Be", 0.2958, 0.1297, 0.8698], ["O", 0.1402, 0.1814, 0.684], ["Al", 0.5604, 0.8617, 0.5858], ["Be", 0.2953, 0.7039, 0.6143], ["O", 0.3882, 0.5988, 0.6114], ["O", 0.4414, 0.1703, 0.7697], ["O", 0.2278, 0.8441, 0.8193], ["Be", 0.1259, 0.1003, 0.8062], ["Be", 0.5587, 0.341, 0.6611], ["O", 0.7515, 0.4146, 0.9588], ["O", 0.1264, 0.1417, 0.4477], ["O", 0.0266, 0.8378, 0.6285], ["Be", 0.7352, 0.1409, 0.8595], ["Be", 0.9642, 0.2057, 0.5717], ["O", 0.1323, 0.1141, 0.985], ["O", 0.9185, 0.4719, 0.8994], ["Be", 0.4457, 0.6989, 0.912], ["Be", 0.5008, 0.0271, 0.8843], ["Be", 0.1961, 0.4774, 0.6537], ["Be", 0.6759, 0.658, 0.5642], ["O", 0.7393, 0.2408, 0.7209], ["O", 0.0077, 0.4309, 0.4754], ["Be", 0.9006, 0.3778, 0.5053], ["O", 0.3909, 0.49, 0.7644], ["O", 0.8362, 0.1247, 0.5535], ["Al", 0.0314, 0.7584, 0.5794], ["O", 0.9779, 0.2791, 0.6173], ["O", 0.2038, 0.7084, 0.5719], ["Be", 0.3035, 0.1695, 0.7778], ["Be", 0.403, 0.8286, 0.4868], ["O", 0.3133, 0.4556, 0.6787], ["Be", 0.0505, 0.3997, 0.623], ["Al", 0.5911, 0.2324, 0.7508], ["Be", 0.1566, 0.564, 0.8432], ["Be", 0.2503, 0.3083, 0.8553], ["Al", 0.3604, 0.7741, 0.6954], ["O", 0.8794, 0.8238, 0.6941], ["Be", 0.4413, 0.2895, 0.9158], ["O", 0.805, 0.1997, 0.8979], ["O", 0.5205, 0.2201, 0.9551], ["Al", 0.7686, 0.077, 0.7105], ["Be", 0.3166, 0.4414, 0.4928], ["O", 0.2684, 0.0567, 0.6191], ["O", 0.2704, 0.817, 0.4725], ["O", 0.3174, 0.2501, 0.8951], ["Be", 0.5954, 0.1047, 0.6324], ["Be", 0.9376, 0.9148, 0.6626], ["O", 0.9765, 0.7284, 0.9443], ["Al", 0.3756, 0.3777, 0.723], ["O", 0.8717, 0.4863, 0.7308], ["O", 0.1083, 0.6192, 0.8841], ["O", 0.8669, 0.6903, 0.8789], ["O", 0.8434, 0.989, 0.7514], ["Be", 0.5301, 0.6854, 0.8454], ["Be", 0.5052, 0.6024, 0.5105], ["Be", 0.7347, 0.6899, 0.637], ["O", 0.6316, 0.8259, 0.7222], ["O", 0.6141, 0.301, 0.8034], ["O", 0.9204, 0.8498, 0.5504], ["Be", 0.8944, 0.8068, 0.9082], ["Al", 0.9111, 0.841, 0.7542], ["O", 0.4431, 0.4954, 0.4806], ["O", 0.6782, 0.8822, 0.8057], ["O", 0.4807, 0.7688, 0.9549], ["O", 0.0586, 0.0092, 0.8359], ["O", 0.5508, 0.4811, 0.647], ["O", 0.6378, 0.0736, 0.7586], ["O", 0.9686, 0.9992, 0.4837], ["O", 0.5273, 0.0122, 0.6029], ["O", 0.079, 0.435, 0.7544], ["Be", 0.7567, 0.7607, 0.7086], ["Be", 0.7402, 0.0031, 0.7877], ["O", 0.5853, 0.5506, 0.5516], ["Be", 0.5424, 0.8671, 0.8164], ["Be", 0.2104, 0.6424, 0.9172], ["Be", 0.5179, 0.567, 0.7695], ["O", 0.257, 0.298, 0.7513], ["Be", 0.764, 0.5779, 0.7339], ["O", 0.738, 0.0668, 0.9617], ["Al", 0.5832, 0.8959, 0.676], ["Be", 0.1927, 0.1242, 0.581], ["O", 0.0093, 0.5978, 0.5702], ["O", 0.8671, 0.882, 0.988], ["O", 0.0341, 0.1838, 0.7802], ["O", 0.8561, 0.3377, 0.7886], ["Al", 0.1006, 0.2622, 0.7364], ["Be", 0.8415, 0.5375, 0.8636], ["O", 0.4296, 0.718, 0.5185], ["Be", 0.9967, 0.4493, 0.7085], ["O", 0.7945, 0.7133, 0.7564], ["O", 0.6453, 0.3009, 0.5485], ["Be", 0.1974, 0.7495, 0.7786], ["O", 0.7937, 0.2749, 0.4845], ["O", 0.4231, 0.9066, 0.6704], ["O", 0.6356, 0.7968, 0.6328], ["O", 0.6299, 0.1222, 0.4541], ["O", 0.5333, 0.9918, 0.9302], ["Al", 0.9477, 0.0113, 0.5383], ["O", 0.1552, 0.9466, 0.6858], ["O", 0.2277, 0.5612, 0.9564], ["O", 0.654, 0.0399, 0.6717], ["O", 0.7221, 0.6316, 0.6834], ["Be", 0.9796, 0.6075, 0.9065], ["O", 0.9591, 0.2945, 0.7073], ["O", 0.1311, 0.623, 0.448], ["O", 0.2399, 0.1841, 0.8271], ["O", 0.7951, 0.7739, 0.4803], ["Be", 0.8403, 0.3332, 0.7331], ["Be", 0.56, 0.2587, 0.8469], ["Be", 0.9038, 0.1985, 0.7988], ["Be", 0.8297, 0.0684, 0.9209], ["O", 0.2123, 0.4299, 0.8365], ["O", 0.1835, 0.6199, 0.797], ["O", 0.6662, 0.7945, 0.5499], ["O", 0.2403, 0.7336, 0.6586], ["Be", 0.8746, 0.5565, 0.5669], ["O", 0.9904, 0.3011, 0.5356], ["Al", 0.2277, 0.4686, 0.7812], ["Be", 0.4812, 0.5047, 0.5928], ["Be", 0.3115, 0.9194, 0.7816], ["O", 0.8225, 0.093, 0.8234], ["O", 0.3082, 0.735, 0.9012], ["Be", 0.1707, 0.9302, 0.7344], ["Be", 0.6813, 0.4356, 0.5415], ["O", 0.2897, 0.8129, 0.7438], ["O", 0.2247, 0.4723, 0.5295], ["O", 0.5897, 0.1219, 0.861], ["O", 0.9096, 0.5623, 0.8156], ["Be", 0.795, 0.8126, 0.5259], ["Be", 0.7512, 0.217, 0.5304], ["Be", 0.5854, 0.4795, 0.8793], ["Be", 0.6008, 0.1003, 0.9487], ["O", 0.4892, 0.8175, 0.8596], ["Be", 0.5059, 0.0483, 0.7732], ["O", 0.6507, 0.5083, 0.7579], ["O", 0.9008, 0.0571, 0.6699], ["Be", 0.202, 0.0654, 0.6635], ["Be", 0.076, 0.8849, 0.8127], ["O", 0.1814, 0.4467, 0.6044], ["O", 0.4841, 0.9392, 0.4797], ["O", 0.463, 0.6463, 0.6926], ["O", 0.5156, 0.6011, 0.8846], ["Be", 0.4121, 0.5458, 0.6579], ["Al", 0.1365, 0.3301, 0.5161], ["Be", 0.541, 0.29, 0.5821], ["O", 0.3933, 0.8347, 0.5891], ["O", 0.6293, 0.6114, 0.9854], ["Be", 0.3382, 0.7516, 0.5534], ["O", 0.9701, 0.267, 0.9562], ["O", 0.781, 0.6291, 0.5959], ["O", 0.8764, 0.9497, 0.8964], ["O", 0.5771, 0.2419, 0.6273], ["O", 0.2269, 0.0368, 0.7666], ["Al", 0.7169, 0.4243, 0.8021], ["O", 0.3776, 0.3808, 0.9811], ["O", 0.0598, 0.4748, 0.6658], ["O", 0.0585, 0.0815, 0.5712]]}, "definitions": "The barrier for holes is the channel's valence edge less the insulator's, and that for electrons is the insulator's conduction edge less the channel's. By our own rule, the glass's valence edge passes over one filled level for every 20 anions, which in oxides usually puts it 0.2 to 0.7 eV under the highest, and with nitrogen can put it further. Its conduction edge passes over up to as many empty levels that are spread over fewer than ten atoms.", "run_times": ["r²SCAN and HSE06 on the channel's crystal in our DFT code (8 atoms): 26 s on 16 vCPUs (Intel Xeon).", "melt, quench and vibrations of the glass with PET-MAD, 6 runs (147 atoms): 2,526 to 6,368 s each on 4 vCPUs (AMD EPYC).", "r²SCAN relaxation of the glass in our DFT code, 6 runs (147 atoms): 114 to 233 s each on 16 vCPUs (AMD EPYC).", "levels of the glass in our DFT code, once with HSE06 and twice with dielectric-dependent PBE0, 6 runs (147 atoms): 139 to 283 s each on 16 vCPUs (AMD EPYC, Intel Xeon).", "melt and quench of the insulator on the channel with PET-MAD, 10 runs (272 atoms): 1,223 to 3,339 s each on 16 vCPUs (AMD EPYC, Intel Xeon).", "r²SCAN relaxation of the stack in our DFT code, 10 runs (272 atoms): 116 to 390 s each on 16 vCPUs (AMD EPYC, Intel Xeon)."]}